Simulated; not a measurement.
{"formula": "KPtNpS3", "space_group": "Cmcm", "property": "band gap", "method": {"name": "HSE06, without phonons or spin–orbit coupling", "program": "dft", "known_error": "In our tests HSE06 left no gap in two magnets that are measured to have one of about 1 eV or more."}, "notes": ["The calculation keeps the crystal's symmetry, so it could miss a gap that needs orbitals or charges to order, or atoms to pair.", "Spin–orbit coupling, which is left out, can open a gap in a partly filled 4d or 5d shell.", "The remaining notes are on the crystal's structure and ground state.", "A partly filled 5f shell has several states in r²SCAN, and a calculation can end in one that is up to 0.1 eV per atom above the lowest, with another gap and another ranking of the magnetic orders.", "The ground state's moments on neptunium are the spins alone, without the orbital moments that spin–orbit coupling brings. The real moments on neptunium, and their order, may be quite different, or they may vanish.", "r²SCAN puts the filled 5f levels of neptunium too high and the empty ones too low, which can close a gap.", "r²SCAN can give a metal moments that are too large, or that the real one lacks, and can choose the wrong order."], "caution": "The crystal's structure or ground state is in some doubt; see the notes after the results.", "values": {"band_gap_eV": 0.0}, "structure": {"cell": {"a": 3.83, "b": 14.435, "c": 10.339}, "sites": [["K", "4c", 0, 0.2527, 0.25], ["Pt", "4c", 0, 0.5302, 0.25], ["Np", "4a", 0, 0, 0], ["S", "4c", 0, 0.9342, 0.25], ["S", "8f", 0, 0.3718, 0.5575]], "relaxed_in": "r²SCAN", "starting_structure": "a calculated one from the Alexandria database"}, "ground_state": {"method": "r²SCAN", "program": "dft", "energy_above_hull_meV_per_atom": 120, "band_gap_eV": 0.0, "band_gap_with_spin_orbit_eV": 0.0, "magnetic_order": "antiferromagnetic", "kind_of_order_is_decided_in_this_method": false}, "notes_on_the_results": {"notes": ["The remaining notes are on the crystal's structure and ground state.", "The magnetic order is undecided, since the lowest states are too close to rank with confidence.", "Spin–orbit coupling takes the ground state's density of states at the Fermi level from 0.31 to 0.46 per eV per atom."]}, "run_times": {"this_property": ["HSE06 single point with band energies, 2 runs (24 atoms, 32 k-points, bands at 10 k-points, spin-polarised): 33 to 70 min each on 32 vCPUs (Intel Xeon).", "PBEsol+U single point, 3 runs (24 atoms, 6 k-points, spin-polarised): 31 s to 2.6 min each on 4 vCPUs (Intel Xeon), summing to 3.9 min.", "PBEsol+U search for the lowest filling of the orbitals (24 atoms, 6 k-points, spin-polarised, light settings): 6.5 min on 4 vCPUs (Intel Xeon).", "Together these used 55 vCPU-hours."]}}